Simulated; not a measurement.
{"formula": "AgScS2", "space_group": "P-3m1", "property": "point defect", "of": {"defect": "interstitial S"}, "method": {"name": "HSE06 supercell at one k-point, with the atoms held where r²SCAN left them after a search in PBEsol, and corrected for its size", "program": "VASP 6.6.1, with our DFT code for the band gap and the permittivities, and pydefect 0.10.1 for the correction"}, "notes": ["Charges from +2 to −2 were calculated, in a supercell of 48 atoms whose images lie 9.8 Å apart. There, at one mean-value k-point, away from Γ, VASP relaxed 17 defect structures with PBEsol, and then, with r²SCAN, the best at each charge that the defect held. A relaxation stops, often at its first step in the second functional, once it is predicted to gain under 4 meV more in the first or 8 meV in the second, and that gain is counted. One that runs out of steps may have up to 50 meV left. The size correction (after Kumagai and Oba) uses a static permittivity of 15 to 30 by axis.", "Each charge's spin was chosen at a k-point that splits degenerate levels, and in PBEsol unless another came close there, so a higher one may be the true one. Only its likeliest places were calculated, so a lower one may have been missed. Only the nearest neighbours are listed, so longer bonds may be left out.", "The remaining notes are on the crystal's structure and ground state.", "r²SCAN puts Cu's and Ag's filled d levels too high, so such a compound's gap is typically 0.6 to 1.1 eV too narrow, and can close."], "caution": "Some of these results are doubtful; see the notes after them.", "values": {"host_band_gap_eV": 1.94, "stable_charges": [1, 0, -2], "transition_levels": [{"charges": "+1/0", "above_valence_band_eV": 0.18, "below_conduction_band_eV": 1.76}, {"charges": "0/-2", "above_valence_band_eV": 1.86, "below_conduction_band_eV": 0.08}]}, "structure": {"cell": {"a": 3.718, "c": 6.434}, "sites": [["Ag", "1a", 0, 0, 0], ["Sc", "1b", 0, 0, 0.5], ["S", "2d", "1/3", "2/3", 0.2739]], "relaxed_in": "r²SCAN", "starting_structure": "a calculated one from the Open Quantum Materials Database"}, "ground_state": {"method": "r²SCAN", "program": "our DFT code", "energy_above_hull_meV_per_atom": 0, "magnetic_order": "none"}, "notes_on_the_results": {"notes": ["VASP then ran HSE06 on five of the defect's structures and on the perfect cell, with the atoms held. Those are the states that were stable in r²SCAN or might become so, and the hybrid hasn't tested any other charge. The valence-band top is the perfect cell's highest level, moved by r²SCAN's step from its k-point to the true top, and the gap of 1.9 eV is HSE06's by our DFT code.", "As the Fermi level rises through the gap, the defect's charge goes from +1 to 0, then −2. (+1/0) lies 0.18 eV above the valence-band top and 1.76 eV below the conduction-band bottom. (0/−2) lies 1.86 eV above the valence-band top and 0.08 eV below the conduction-band bottom. It takes more than one electron at once (negative U), and there the charge −1 lies 0.36 eV higher.", "Counting from the valence-band top, the study from r²SCAN's energies, in the same gap, has (+2/+1) at 0.08 eV; (+1/0) at 0.35 eV; (0/−2) at 1.76 eV.", "At a charge of −2, it has 3 Ag at 2.58 Å, 3 Sc at 2.65 to 2.68 Å and 4 S at 2.74 to 3.10 Å. At a charge of 0, it has 1 S at 2.01 Å. At a charge of +1, with one unpaired electron and 44% of the atoms' spin on one S and one Ag, it has 1 S at 1.99 Å.", "That near the conduction-band bottom, and at so high a charge, (0/−2) may not lie in the gap at all, given the error of the correction for the cell's size.", "Another form of this crystal is 4 meV per atom lower, so this one may be unstable to a distortion that this supercell can't hold."], "on_the_method": {"known_error": "This sort of defect wasn't checked systematically, but donors' levels deeper than 0.1 eV were 0.3 eV from measured ones on average, and anion vacancies' 0.5 eV."}}, "run_times": {"this_property": ["Our DFT code, r²SCAN single point (4 atoms, 144 k-points): 7 s on 4 vCPUs (Intel Xeon).", "Our DFT code, HSE06 single point with band energies (4 atoms, 243 k-points, bands at 3 k-points): 30 s on 16 vCPUs (Intel Xeon).", "Our DFT code, r²SCAN single point with band energies (4 atoms, 288 k-points, bands at 4 k-points): 8 s on 4 vCPUs (Intel Xeon).", "Our DFT code, r²SCAN DFPT Γ-point phonons, permittivity and Born charges with their ground state (4 atoms, 243 k-points, further k-points of its own for the field's response): 41 s on 4 vCPUs (AMD EPYC).", "Our DFT code, r²SCAN DFPT Γ-point phonons with their ground state (4 atoms, 972 k-points): 13 s on 16 vCPUs (AMD EPYC).", "pydefect, finite-size charge corrections, 21 runs: 2 to 3 s each on 4 vCPUs, summing to 44 s.", "Its runs, timed or not, include those on the perfect crystal, and the semilocal search for the defect's structures."]}}